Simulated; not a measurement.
{"formula": "Sc4PtAl3", "space_group": "P4/mmm", "property": "orbital make-up of the electronic states", "method": {"name": "r²SCAN, with Löwdin's projections of the states", "program": "our DFT code", "known_error": "In our tests on 61 crystals, our DFT code and VASP agreed within 0.05 eV on a centre and 1 point on a share nine times in ten, but another choice of orbitals often changes a share by 10 to 60% of itself, and typically moves a centre by 0.1 eV, or by 0.3 for an early metal's d and 0.7 for a metal's p."}, "notes": ["Our DFT code projects the states on free atoms' orbitals, made orthogonal by Löwdin's method, and our own script averages over energy, so counts and shares are approximate.", "A shell's centre is the mean energy of the middle 80% of its filled states, over all its element's atoms, and its marks are the means around their 10% and 90% points. Its count includes its share of the bonds, so a formally empty shell has one too.", "Energies are from the Fermi level, and states are counted down to −12 eV, or −17 for Sc 3d and Al 3p. A shell may have gaps between its marks, so its centre is a mean and needn't be a level. Weight in a distant band can pull a mark far out, and the centre too.", "Densities of states are of both spins, and are converged to about 5%, except beside narrow peaks and in dips. Those at the Fermi level are averaged over about 0.1 eV, so beside a steep edge they take in its tail.", "The rest of the states lies in shells that aren't named, such as most elements' outer s, or in no orbital, as between the atoms. Most metals' empty p shells aren't projected on, so their neighbours' counts and shares take in part of that weight.", "The d shell of Sc is wide enough to take in part of the neighbours' states, so its weight in the filled states and at the Fermi level can be too high.", "These states are calculated without spin–orbit coupling, which would split Pt 5d."], "structure": {"cell": {"a": 3.392, "c": 13.065}, "sites": [["Sc", "2g", 0, 0, 0.1169], ["Sc", "2g", 0, 0, 0.372], ["Pt", "1c", 0.5, 0.5, 0], ["Al", "1d", 0.5, 0.5, 0.5], ["Al", "2h", 0.5, 0.5, 0.2451]], "relaxed_in": "r²SCAN", "starting_structure": "a calculated one from the Alexandria database"}, "values": {"filled_shells": {"Sc 3d": {"electrons_per_atom": 1.9, "centre_eV": -2.22, "lower_mark_eV": -5.1, "upper_mark_eV": -0.4}, "Pt 5d": {"electrons_per_atom": 9.0, "centre_eV": -3.92, "lower_mark_eV": -4.9, "upper_mark_eV": -2.5}, "Al 3p": {"electrons_per_atom": 2.4, "centre_eV": -2.78, "lower_mark_eV": -5.9, "upper_mark_eV": -1.0}}, "states_at_the_fermi_level_per_eV_per_atom": 0.36, "mean_states_per_eV_per_atom_in_ranges_from_the_fermi_level": {"−1.5 to 0 eV": 0.45, "−0.3 to 0 eV": 0.35, "0 to 0.3 eV": 0.46, "0 to 1.5 eV": 1.12}, "shares_at_the_fermi_level_percent": {"Sc 3d": 64, "Al 3p": 14, "Pt 5d": 7, "the rest": 15}, "states_at_the_fermi_level_per_eV_per_atom_of_its_element": {"Sc 3d": 0.46, "Pt 5d": 0.21, "Al 3p": 0.13}}, "ground_state": {"method": "r²SCAN", "program": "our DFT code", "energy_above_hull_meV_per_atom": 37, "magnetic_order": "none"}, "notes_on_the_results": {"notes": ["Within 1.5 eV of the Fermi level the density of states, per eV and atom and averaged over about 0.1 eV, is highest (1.65) at +1.45 eV. Within 1.5 eV of the Fermi level it is lowest (0.34) at −0.05 eV."]}, "run_times": {"this_property": ["Our DFT code, r²SCAN single point with density of states (8 atoms, 363 k-points, 1,805-point k-mesh for the density of states): 8 s on 16 vCPUs (AMD EPYC)."]}}